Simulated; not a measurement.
{"formula": "Sc2Mn3Ru", "space_group": "C2/m", "property": "Bader charges", "method": {"name": "r²SCAN, with Bader's analysis of the density", "program": "our DFT code", "known_error": "In our tests on over 100 crystals, our DFT code's and VASP's mean charges of an element differed by 0.01 e in the median, and by about 0.3 e at most, in perchlorates, where our DFT code's match a calculation with all the electrons."}, "notes": ["A Bader charge is not an oxidation state: in a salt it's usually smaller, and in an alloy it also counts how the atoms share the space.", "Our own script averages the atoms' charges, and gives any maximum of the density on a bond between two like atoms of a non-metal or metalloid to those atoms.", "Electrons between the atoms, as in an electride, count as an atom's unless the density has a maximum there.", "The remaining notes are on the crystal's structure and ground state.", "r²SCAN can give a metal moments that are too large, or that the real one lacks, and can choose the wrong order.", "r²SCAN's large moments on Mn made several metals' volumes over 5% too large in our tests."], "values": {"mean_charges_e": {"Sc": 1.46, "Mn": -0.37, "Ru": -1.8}, "mean_basin_volumes_Å3": {"Sc": 11.6, "Mn": 16.8, "Ru": 24.2}}, "structure": {"cell": {"a": 8.57, "b": 5.281, "c": 5.224, "beta": 124.06}, "sites": [["Sc", "4i", 0.3722, 0, 0.6222], ["Mn", "2a", 0, 0, 0], ["Mn", "4e", 0.25, 0.25, 0], ["Ru", "2c", 0, 0, 0.5]], "relaxed_in": "r²SCAN", "starting_structure": "a calculated one from the Alexandria database"}, "ground_state": {"method": "r²SCAN", "program": "our DFT code", "energy_above_hull_meV_per_atom": 3, "magnetic_order": "ferrimagnetic"}, "repeats": [{"of": "Bader's analysis", "report": ["The program critic2 divided VASP's r²SCAN density of our DFT code's structure among the atoms by Bader's method.", "Bader charges, in e, as each element's mean: Sc +1.45, Mn −0.37 and Ru −1.77."]}], "run_times": {"this_property": ["Our DFT code, r²SCAN single point with Bader charges (6 atoms, 10×10×10 k-mesh, spin-polarised): 35 s on 16 vCPUs (AMD EPYC)."]}}